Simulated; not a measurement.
{"property": "core-level binding energies and their shifts (XPS)", "molecule": "Pd(acac)2", "molecule_name": "bis(acetylacetonato)palladium", "structure_from": "One conformer of a single free molecule, which r²SCAN+rVV10 in our DFT code relaxed from the learned potential OrbMol's. Some such vapours are largely dimers, and some of these compounds may never have been made.", "series": ["Core levels of compounds of Pd, as free molecules, changing the ligands", "Core levels of the compounds M(acac)2, as free molecules, changing the central atom M"], "definition": "A binding energy is the energy that takes one electron out of that atom's core shell, with the other electrons relaxed and the nuclei held, as in the main line of an X-ray photoelectron spectrum (XPS). It counts from the vacuum level. A shift is this line less the other, so that a positive one is a higher binding energy. Its initial-state part is the change in the depth of the shell's Kohn–Sham level without a hole, and its final-state part is the rest, which is negative where the hole is better screened. Satellites, multiplets and vibrations are left out.", "method": "Plane-wave PAW DFT in VASP 6.6.1, in r²SCAN, HSE06, RPBE and PBEsol, all on that one structure, with a cutoff of 450 eV, real-space projectors, Gaussian smearing of 0.05 eV and a cube 21 Å wide, with the Coulomb kernel cut off. The PAW files are Pd, C, O and H. Each energy is the difference of two self-consistent total energies, with and without the hole (ΔSCF). The hole is spherical and has no spin, and the rest of the core is frozen. The runs have no spin. The electron leaves the molecule. With a hole the bands' fillings are held, with few or no empty bands, so VASP's warnings of too few bands and of their order are expected. The energy is minimised until a step gains under 3 meV, or for at most 40 steps (twice, if those still gain over 30), in PBEsol from the ground state's orbitals, and then in each other functional from the last one's. That aims at the state which grows out of the ground state, though where the hole pulls an empty level down, electrons can drift into it. Charges are Bader's, from critic2, and count the hole's own. They're only a rough guide to a shift, since a hole makes its atom's basin swell, and the border between two atoms of one element moves easily.", "scale": "The calculation gives only differences, so each functional is made to match one measured line of each element, which no shift depends on: Pd 3d5/2 at 335.08 eV from the Fermi level in palladium (as given by NIST Technical Note 1289), with HSE06 made to match r²SCAN on PdCp(allyl) gas instead; C 1s at 290.84 eV in CH4 gas (as given by Wang and Chong, 2025); O 1s at 539.9 eV in H2O gas (as given by Ozaki et al., 2016). ", "known_errors": "Our lab check was on free molecules. r²SCAN missed 90 measured shifts between two gases or two atoms of one by 0.14 eV on average, or 7% of their mean size (HSE06 by 0.16 eV, RPBE by 0.21 eV and PBEsol by 0.17 eV), and by 0.8 at most, and had the right sign in 86 of the 86 of 0.2 eV or more. That met our own marks. It didn't cover all of this molecule's elements. A transition metal's own line in a compound is less sure: r²SCAN missed 6 measured shifts of Ti, Cr, Fe and Co between gases by 0.45 eV on average, or 18% (HSE06 by 0.30 eV). The scale of Pd is set in a metallic crystal, and carries over to other materials less well. On such scales r²SCAN's binding energies of gases were off from measurements by -0.1 to +0.1 eV for Sn, -1.2 to -0.3 eV for Ti, -1.1 to -0.3 eV for Cr, +0.3 to +0.4 eV for Fe and +0.2 to +0.9 eV for Co (at most 0.3%), and no other element was tested. A distance between such a line and another element's has that error too, and shifts between like compounds should be surer. On the molecules by which we chose the PAW files, r²SCAN's shifts differed on average from those of all-electron PySCF, whose whole core relaxes, by 0.12 eV for Pd (in a shift of only 0.0; 2 molecules; 0.01 eV in the final-state part alone), 0.05 eV for C (1%; 10 molecules; 0.03 eV in the final-state part alone) and 0.03 eV for O (2%; 8 molecules; 0.05 eV in the final-state part alone). A line also depends on its structure: bonds 0.02 Å shorter moved one molecule's Hf 4f by 0.22 eV.", "lines": [{"line": "Pd 3d5/2", "atom": "Pd1", "which_is": "Pd bonded to 4 O", "atoms_like_it_with_itself": 1, "bond_lengths_ang": {"O": [1.98, 1.98, 1.98, 1.98]}, "binding_energy_eV": {"r²SCAN": 343.31, "HSE06": 343.75, "RPBE": 342.91, "PBEsol": 342.92}, "shifts": [{"from": "free PdCp(allyl)'s Pd bonded to 8 C", "eV": {"r²SCAN": 0.06, "HSE06": 0.5, "RPBE": -0.09, "PBEsol": -0.11}, "initial-state_part_in_r²SCAN_eV": 0.19, "final-state_part_in_r²SCAN_eV": -0.13}], "in_r²SCAN": {"bader_charge_without_and_with_the_hole_e": [0.93, 1.09]}}, {"line": "C 1s", "atom": "C2", "which_is": "C bonded to 3 H and C", "atoms_like_it_with_itself": 4, "bond_lengths_ang": {"H": [1.09, 1.09, 1.09], "C": [1.5]}, "binding_energy_eV": {"r²SCAN": 290.56, "HSE06": 290.61, "RPBE": 290.47, "PBEsol": 290.56}, "shifts": [{"from": "free CH4's C bonded to 4 H", "eV": {"r²SCAN": -0.28, "HSE06": -0.23, "RPBE": -0.37, "PBEsol": -0.28}, "initial-state_part_in_r²SCAN_eV": 0.64, "final-state_part_in_r²SCAN_eV": -0.92}], "in_r²SCAN": {"bader_charge_without_and_with_the_hole_e": [-0.05, -1.12]}}, {"line": "C 1s", "atom": "C3", "which_is": "C bonded to O and 2 C", "atoms_like_it_with_itself": 4, "bond_lengths_ang": {"O": [1.27], "C": [1.4, 1.5]}, "binding_energy_eV": {"r²SCAN": 292.04, "HSE06": 292.31, "RPBE": 291.77, "PBEsol": 292.01}, "shifts": [{"from": "free CH4's C bonded to 4 H", "eV": {"r²SCAN": 1.2, "HSE06": 1.47, "RPBE": 0.93, "PBEsol": 1.17}, "initial-state_part_in_r²SCAN_eV": 2.88, "final-state_part_in_r²SCAN_eV": -1.68}], "in_r²SCAN": {"bader_charge_without_and_with_the_hole_e": [0.7, -0.38]}}, {"line": "O 1s", "atom": "O4", "which_is": "O bonded to C and Pd", "atoms_like_it_with_itself": 4, "bond_lengths_ang": {"C": [1.27], "Pd": [1.98]}, "binding_energy_eV": {"r²SCAN": 537.12, "HSE06": 537.09, "RPBE": 537.01, "PBEsol": 537.27}, "shifts": [{"from": "free H2O's O bonded to 2 H", "eV": {"r²SCAN": -2.78, "HSE06": -2.81, "RPBE": -2.89, "PBEsol": -2.63}, "initial-state_part_in_r²SCAN_eV": 0.2, "final-state_part_in_r²SCAN_eV": -2.98}], "in_r²SCAN": {"bader_charge_without_and_with_the_hole_e": [-1.1, -0.68]}}, {"line": "C 1s", "atom": "C5", "which_is": "C bonded to H and 2 C", "atoms_like_it_with_itself": 2, "bond_lengths_ang": {"H": [1.08], "C": [1.4, 1.4]}, "binding_energy_eV": {"r²SCAN": 289.51, "HSE06": 289.54, "RPBE": 289.39, "PBEsol": 289.59}, "shifts": [{"from": "free CH4's C bonded to 4 H", "eV": {"r²SCAN": -1.33, "HSE06": -1.3, "RPBE": -1.45, "PBEsol": -1.25}, "initial-state_part_in_r²SCAN_eV": 0.28, "final-state_part_in_r²SCAN_eV": -1.61}], "in_r²SCAN": {"bader_charge_without_and_with_the_hole_e": [0.03, -1.26]}}], "agreement_of_the_functionals": {"shifts_whose_sign_they_agree_on": 4, "shifts_whose_sign_they_disagree_on": 1, "their_mean_span": "0.35 eV, or 31% of the shifts' mean size"}, "structure": {"about": "In Å. The atoms with lines are numbered.", "atoms": ["Pd1 0.00 0.00 0.00", "C2 -3.64 1.53 1.54", "C3 -2.68 0.84 0.61", "O4 -1.48 0.84 1.02", "C5 -3.16 0.28 -0.58", "C 3.07 0.95 2.77", "C 2.40 0.40 1.54", "O 1.15 0.61 1.50", "C 3.16 -0.28 0.58", "C 2.68 -0.84 -0.61", "C 3.64 -1.54 -1.53", "O 1.48 -0.84 -1.02", "H 4.14 0.75 2.77", "H 2.90 2.02 2.82", "H 2.61 0.51 3.65", "H 4.22 -0.37 0.77", "H 4.66 -1.52 -1.16", "H 3.61 -1.05 -2.51", "H 3.32 -2.57 -1.68", "C -2.40 -0.40 -1.54", "C -3.07 -0.95 -2.77", "O -1.15 -0.61 -1.50", "H -3.61 1.05 2.51", "H -3.32 2.56 1.68", "H -4.66 1.52 1.16", "H -4.22 0.37 -0.77", "H -4.14 -0.74 -2.77", "H -2.90 -2.02 -2.81", "H -2.61 -0.51 -3.65"]}, "run_times": ["the ground state of a molecule in VASP, in PBEsol and then RPBE and then r²SCAN and then HSE06 (29 atoms): 952 s on 16 vCPUs (AMD EPYC).", "a core hole of a molecule in VASP, in PBEsol and then RPBE and then r²SCAN and then HSE06, 5 runs (29 atoms): 457 to 641 s each on 16 vCPUs (AMD EPYC, Intel Xeon)."]}